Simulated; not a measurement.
{"formula": "CeNi(BO3)2", "space_group": "R-3", "property": "relaxed structure and formation energy", "method": {"name": "r²SCAN+U (U = 1 eV on Ce and 2.4 eV on Ni)", "program": "dft", "known_error": "On oxides and halides of Ce and uranium in our tests, it missed measured formation enthalpies by 0.04 eV per atom on average."}, "notes": ["A learned potential took the relaxation's first steps, and DFT finished it. No distortion of lower symmetry was looked for, except any that an order of spins or orbitals brings, so the crystal may be unstable against one.", "The hull is built from a list of measured and predicted phases of these elements, in the same method. Most of those were relaxed by a learned potential and then loosely by DFT, which in a few left the potential's cell as it was.", "The energies of the metals with a U, and of O₂, F₂ and Cl₂, each have a shift that is fitted to measured formation enthalpies.", "The formation energy is relative to Ce's fitted energy, Ni's fitted energy, α-rhombohedral B and O₂'s fitted energy.", "Our list of phases has no other structure of this formula, so none was compared.", "Its gap is called direct or indirect in the zone of the magnetic cell, which is twice as large as the crystal's primitive cell and folds its bands.", "In our tests on oxides of divalent Mn or Ni, the gap in r²SCAN with a U was mostly too narrow, by up to 1.8 eV.", "r²SCAN+U can choose the wrong magnetic order, or give one to a crystal that really has none."], "values": {"formation_energy_eV_per_atom": -2.683, "energy_above_hull_meV_per_atom": 28, "band_gap_eV": 1.66, "gap_is_direct": true, "least_direct_gap_eV": 1.66, "density_g_per_cm3": 4.95, "volume_Å3_per_atom": 10.62, "magnetic_order": "antiferromagnetic", "kind_of_order_is_decided_in_this_method": true, "net_moment_μB_per_formula_unit": 0.0, "dimensions_of_bonding": 3, "is_polar": false, "nearest_neighbours_Å": {"B–O": 1.38, "Ni–O": 2.08, "Ce–O": 2.29}, "neighbours": {"Ce": "6 O at 2.29 Å [CeO₆ octahedron, angles 87 to 93°]", "Ni": "6 O at 2.08 Å [NiO₆ octahedron]", "B": "3 O at 1.38 Å", "O": "1 B at 1.38 Å, 1 Ni at 2.08 Å and 1 Ce at 2.29 Å"}, "shortest_distances_of_other_pairs_Å": {"Ce–Ni": 3.83}, "lowest_mixture_of_other_formulas": [{"formula": "NiB2O4", "space_group": "C2/c", "share_of_atoms": 0.7, "formation_energy_eV_per_atom": -2.258, "structure_is_from": "the Materials Project"}, {"formula": "CeO2", "space_group": "Fm-3m", "share_of_atoms": 0.3, "formation_energy_eV_per_atom": -3.768, "structure_is_from": "the Materials Project"}], "energy_above_that_mixture_meV_per_atom": 28}, "structure": {"cell": {"a": 4.828, "c": 15.783}, "sites": [["Ce", "3a", 0, 0, 0], ["Ni", "3b", 0, 0, 0.5], ["B", "6c", 0, 0, 0.2421], ["O", "18f", 0.0213, 0.2949, 0.2451]], "relaxed_in": "r²SCAN+U (U = 1 eV on Ce and 2.4 eV on Ni)", "before_relaxation": {"source": "a calculated one from the Alexandria database", "space_group": "R-3", "cell": {"a": 4.868, "c": 15.926}, "sites": [["Ce", "3a", 0, 0, 0], ["Ni", "3b", 0, 0, 0.5], ["B", "6c", 0, 0, 0.2428], ["O", "18f", 0.0193, 0.2938, 0.2455]]}}, "notes_on_the_results": {"notes": ["Through its 6 O, Ce shares corners with 6 Ni and 6 B. Through its 6 O, Ni shares corners with 6 Ce and 6 B. Through its 3 O, B shares corners with 3 Ce and 3 Ni.", "The relaxed crystal is itself among the listed phases, one from Alexandria.", "Occupations of the f and d shells' natural orbitals, out of 1 for each spin, with U = 1 eV on Ce and 2.4 eV on Ni: Ce, 0.12 × 2, 0.10, 0.03 × 2, 0.02, 0.01 in both spins; Ni, majority 1.00 × 3, 0.99 × 2 and minority 1.00 × 2, 0.99, 0.13 × 2."]}, "run_times": {"relaxation_and_ground_state": ["The learned potential PET-OMat, first guess at the structure, which DFT may not use (10 atoms): 8 s on 4 vCPUs (Intel Xeon).", "r²SCAN+U single point, 6 runs: from 10 s (10 atoms, 4×4×4 k-mesh, spin-polarised, light settings) to 40 s (20 atoms, 32 k-points, spin-polarised, light settings) on 4 vCPUs (Intel Xeon), summing to 2.4 min.", "r²SCAN+U single point, 2 runs (spin-polarised): 21 s (10 atoms, 432 k-points) and 46 s (20 atoms, 216 k-points) on 16 vCPUs.", "r²SCAN+U relaxation (10 atoms, 98 k-points, spin-polarised, 6 steps): 45 s on 16 vCPUs (Intel Xeon).", "r²SCAN+U single point with band energies, 2 runs (20 atoms, 216 k-points, spin-polarised): 86 s (bands at 187 k-points) and 1.7 min (bands at 90 k-points) on 16 vCPUs (Intel Xeon).", "Together these used 91 vCPU-minutes."]}}